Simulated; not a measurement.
{"formula": "Rb2PO3", "space_group": "C2/m", "property": "effective masses", "method": {"name": "r²SCAN without spin–orbit coupling or phonons, as the bare bands' conductivity masses, averaged over each edge's carriers at 300 K", "program": "The DFT code and BoltzTraP2 26.3.1", "known_error": "We have no test on bands as narrow as its holes', whose masses depend strongly on the functional, and whose real carriers often hop as small polarons, while in our tests the electrons' masses of 12 semiconductors were 8% off HSE06's."}, "notes": ["A carrier's mass is the harmonic mean over directions.", "The distance to the next band is the least at one k-point, among the states within 0.1 eV of the edge.", "Coordinates of k are in the reciprocal axes of the conventional cell.", "The remaining notes are on the crystal's structure and ground state.", "The gap in r²SCAN is typically 20 to 30% too narrow, by our tests."], "values": {"electron_mass_mₑ": 0.87, "electron_masses_by_direction_mₑ": {"along a": 0.63, "along b": 0.77, "normal to the ab plane": 1.8}, "electron_density_of_states_mass_mₑ": 0.93, "effective_density_of_conduction_states_at_300_K_per_cm3": 2.3e+19, "conduction_bottom_at": "Γ", "distance_to_the_next_conduction_band_eV": 1.31, "hole_mass_mₑ": 4.1, "hole_masses_by_direction_mₑ": {"at 10° from c": 1.6, "along b": 13, "at 10° from the normal to the bc plane": 31}, "hole_density_of_states_mass_mₑ": 9.1, "effective_density_of_valence_states_at_300_K_per_cm3": 6.9e+20, "valence_top_at": "near k = (0.33, 0, −0.6)", "distance_to_the_next_valence_band_eV": 0.52}, "structure": {"cell": {"a": 6.657, "b": 10.347, "c": 7.488, "beta": 111.26}, "sites": [["Rb", "4g", 0, 0.16, 0], ["Rb", "4h", 0, 0.2955, 0.5], ["P", "4i", 0.4332, 0, 0.8411], ["O", "4i", 0.3707, 0, 0.2221], ["O", "8j", 0.2022, 0.3761, 0.223]], "relaxed_in": "r²SCAN", "starting_structure": "a calculated one, made by putting other elements into a structure from the Materials Project or the Crystallography Open Database and relaxing it with the learned potential PET-OMat"}, "ground_state": {"method": "r²SCAN", "program": "dft", "energy_above_hull_meV_per_atom": 39, "magnetic_order": "none"}, "run_times": {"this_property": ["r²SCAN single point with band energies, 5 runs (12 atoms, 45 k-points): from 10 s (bands at 72 k-points) to 16 s (bands at 299 k-points) on 16 vCPUs (Intel Xeon), summing to 65 s.", "r²SCAN single point with band energies (12 atoms, 45 k-points, bands at 1 k-point): 12 s on 4 vCPUs (Intel Xeon).", "BoltzTraP2, band interpolation and Boltzmann transport (12 atoms, 2 bands, 587 irreducible k-points): 7 s on 4 vCPUs (AMD EPYC).", "Together these used 19 vCPU-minutes."]}}